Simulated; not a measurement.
{"formula": "Ba2Zr7O16", "space_group": "R-3", "property": "Seebeck coefficient against doping and temperature", "of": {"carriers": "electrons"}, "method": {"name": "Boltzmann equation at a constant relaxation time, on r²SCAN's bands with spin–orbit coupling", "program": "The DFT code and BoltzTraP2 26.3.1", "known_error": "In our only tests with gaps over 1 eV in r²SCAN, on three oxides and TiCoSb, whose gaps reach 2.2 eV, it fell short of all 14 measured coefficients, typically by a third. Our checks add no k-points between the lines that a note describes, so a value can occasionally be off by several times what they show, above all where many bands cross near an edge, as in a supercell."}, "notes": ["Each mass is that of one parabolic band with as many electrons and the same conductivity or Seebeck coefficient.", "While one sign of carrier conducts, the coefficient depends on how the relaxation time changes with energy, and not on its length. The second set of values has scattering in proportion to the density of states, which in doped crystals missed measurements by more, nearly always falling short, and sometimes had the wrong sign.", "The highest power factor is sought among the dopings of 10¹⁷ to 10²¹ per cm³ that give the coefficient the carriers' own sign, and leave the Fermi level within 0.5 eV of the gap.", "Doping only moves the Fermi level in the static crystal's bands, which is crude at 10²¹ per cm³. Phonon drag and polarons are left out, and whether the crystal can be so doped or so heated isn't calculated.", "The remaining notes are on the crystal's structure and ground state.", "The gap in r²SCAN is typically 20 to 30% too narrow, by our tests."], "caution": "Some of these results are doubtful; see the notes after them.", "structure": {"cell": {"a": 6.479, "c": 27.197}, "sites": [["Ba", "6c", 0, 0, 0.3337], ["Zr", "3a", 0, 0, 0], ["Zr", "18f", 0.0021, 0.3689, 0.8837], ["O", "6c", 0, 0, 0.2342], ["O", "6c", 0, 0, 0.4315], ["O", "18f", 0.0054, 0.2693, 0.9551], ["O", "18f", 0.0132, 0.2889, 0.1374]], "relaxed_in": "r²SCAN", "starting_structure": "a calculated one from the Materials Project"}, "values": {"net_doping_per_cm3": [1e+18, 1e+19, 1e+20, 1e+21], "seebeck_coefficient_microvolt_per_K": {"300 K": [-671, -473, -274, -80], "600 K": [-721, -522, -324, -124], "900 K": [-756, -557, -359, -162]}, "seebeck_coefficient_with_scattering_by_density_of_states_microvolt_per_K": {"300 K": [-656, -458, -258, -60], "600 K": [-707, -509, -310, -114], "900 K": [-741, -543, -344, -148]}, "seebeck_coefficient_by_axis_microvolt_per_K": {"a": {"300 K": [-670, -472, -273, -78], "600 K": [-716, -517, -318, -116], "900 K": [-741, -543, -344, -142]}, "c": {"300 K": [-752, -554, -358, -175], "600 K": [-862, -664, -466, -270], "900 K": [-934, -735, -537, -338]}}, "conductivity_over_relaxation_time_1e18_per_ohm_m_s": {"300 K": [0.011, 0.11, 1.1, 8.7], "600 K": [0.008, 0.08, 0.78, 6.5], "900 K": [0.0062, 0.062, 0.61, 5.2]}, "conductivity_over_relaxation_time_by_axis_1e18_per_ohm_m_s": {"a": {"300 K": [0.016, 0.16, 1.6, 13], "600 K": [0.012, 0.12, 1.1, 9.3], "900 K": [0.0085, 0.085, 0.84, 7.0]}, "c": {"300 K": [0.00047, 0.0047, 0.048, 0.69], "600 K": [0.00083, 0.0083, 0.084, 1.0], "900 K": [0.0014, 0.014, 0.14, 1.6]}}, "fermi_level_above_the_conduction_band_bottom_eV": {"300 K": [-0.15, -0.09, -0.03, 0.06], "600 K": [-0.35, -0.23, -0.11, 0.04], "900 K": [-0.56, -0.38, -0.2, 0.0]}, "conductivity_mass_in_electron_masses": {"300 K": [2.6, 2.6, 2.7, 3.2], "600 K": [3.5, 3.5, 3.6, 4.3], "900 K": [4.6, 4.6, 4.6, 5.4]}, "seebeck_mass_in_electron_masses": {"300 K": [4.0, 4.0, 3.8, 2.8], "600 K": [2.9, 2.9, 2.9, 2.3], "900 K": [2.5, 2.5, 2.5, 2.3]}, "highest_power_factor_over_relaxation_time_1e10_W_per_m_K2_s": {"300 K": 9.9, "600 K": 12, "900 K": 14}, "doping_at_that_power_factor_per_cm3": {"300 K": 3e+20, "600 K": 5e+20, "900 K": 7e+20}, "seebeck_coefficient_at_that_power_factor_microvolt_per_K": {"300 K": -182, "600 K": -190, "900 K": -191}, "gap_of_these_bands_eV": 4.35}, "ground_state": {"method": "r²SCAN", "program": "dft", "energy_above_hull_meV_per_atom": 34, "magnetic_order": "none"}, "notes_on_the_results": {"notes": ["The bands have a gap of 4.35 eV, against a gap of 4.35 eV without spin–orbit coupling.", "Within 0.3 eV of their bottom, the conduction bands have minima at a point near k = (0.68, −0.35, 0.15) (2 valleys) and at a point near k = (0.32, −0.04, 1.11) (6 valleys, 0.28 eV higher). Here k is in the reciprocal axes of the conventional cell. Valleys with a barrier of under 15 meV between them count as one. Where two bands cross, the interpolation can make the crossing look like a valley.", "The sums count the calculated bands' states within 1.2 eV of the band edges, with BoltzTraP2's limit on the Fermi function's argument (fd._FD_XMAX) set to 60. For the second set, our script finds the mean squared velocity at each energy in bins of 0.005 meV, on up to eight randomly shifted k-meshes.", "BoltzTraP2 interpolated the bands from 297 k-points that symmetry leaves distinct, and misses further points near the edges by about 2 meV. The crystal's lattice planes lie up to 9.1 Å apart, so each k-point near a band edge was put on a line of 16 across the zone, at right angles to those planes. As a check, the sums were repeated with lines of half as many, and with a Fourier series that is smoother from one line to the next, each time with other random shifts. That changes the given tables of Seebeck coefficients and conductivities by 4% or less, with a coefficient's size taken as at least 86 μV/K and at most 500.", "The values without an axis are for grains of all orientations side by side. It can conduct under 5% as well along c as it does at best, so the coefficient there is of little use."]}, "run_times": {"this_property": ["r²SCAN+SOC single point with band energies, 2 runs (25 atoms, 32 k-points): 25 s (bands at 35 k-points) and 62 s (bands at 97 k-points) on 16 vCPUs (AMD EPYC).", "r²SCAN+SOC single point with band energies, 2 runs (25 atoms, 32 k-points): 75 s (bands at 106 k-points) and 2.5 min (bands at 105 k-points) on 16 vCPUs (Intel Xeon).", "BoltzTraP2, band interpolation and Boltzmann transport, 3 runs (25 atoms, 27 bands): from 60 s to 87 s (both of those: 297 irreducible k-points) on 4 vCPUs (AMD EPYC), summing to 3.5 min.", "BoltzTraP2, band interpolation and search for valleys (25 atoms, 27 bands, 92 irreducible k-points): 2 s on 4 vCPUs (AMD EPYC).", "Together these used 97 vCPU-minutes."]}}